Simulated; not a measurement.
{"formula": "Rh5Pt6Cu", "space_group": "Immm", "property": "magnetocrystalline anisotropy and orbital moments", "method": {"name": "r²SCAN with spin–orbit coupling, in the projected form, by second variation, summed by tetrahedra", "program": "dft", "known_error": "On 20 ferromagnetic metals in our tests, given their measured structures and orders, it had the measured easy direction for 16 and the anisotropy constant within a factor of two for 10, but another order can reverse its sign. r²SCAN has no unique form for spins that can tilt. On 60 random magnets with small cells, in the DFT code but with smearing, older PAW data and coarser k-meshes, the spin–orbit part in its multicollinear form, which we trust less, differed from the projected form's by a median of 21%, and had the other sign for 6. In the projected form, second variation came within 10% of self-consistent runs for 56 of the 58 of those that had both."}, "notes": ["The anisotropy field is 2K/M, the magnetic hardness is √(K/μ₀M²), and the bound on the energy product is for a coercivity as large as that field.", "With so heavy an element, second variation can be a third off a self-consistent result.", "The anisotropy is for 0 K, and includes the dipolar energy. We haven't tested the orbital moments against measurements.", "An element's sites are numbered as they come in the structure.", "The remaining notes are on the crystal's structure and ground state.", "The magnetic orders were compared without spin–orbit coupling, which is strong on Rh, and can change which is lowest.", "r²SCAN can give a metal moments that are too large, or that the real one lacks, and can choose the wrong order."], "values": {"anisotropy_constant_MJ_per_m3": 1.77, "anisotropy_energy_meV_per_magnetic_atom": 0.38, "easy_axis": "b", "hard_axis": "c", "direction_is_clear_of_the_k_point_error": true, "anisotropy_field_T": 14, "magnetic_hardness_parameter": 4.58, "bound_on_the_energy_product_kJ_per_m3": 21, "spin_magnetisation_T": 0.33, "orbital_moments_μB": {"spins along b": {"Rh1": 0.042, "Rh2": 0.068, "Rh3": 0.061, "Pt1": 0.053, "Pt2": 0.041, "Cu": -0.003}, "spins along a": {"Rh1": 0.061, "Rh2": 0.06, "Rh3": 0.052, "Pt1": 0.035, "Pt2": 0.04, "Cu": -0.004}}}, "structure": {"cell": {"a": 3.861, "b": 7.744, "c": 11.566}, "sites": [["Rh", "2a", 0, 0, 0], ["Rh", "4i", 0, 0, 0.3328], ["Rh", "4j", 0.5, 0, 0.166], ["Pt", "4h", 0, 0.2462, 0.5], ["Pt", "8l", 0, 0.2524, 0.1657], ["Cu", "2d", 0.5, 0, 0.5]], "relaxed_in": "r²SCAN", "starting_structure": "a calculated one from the Alexandria database"}, "ground_state": {"method": "r²SCAN", "program": "dft", "energy_above_hull_meV_per_atom": 23, "magnetic_order": "ferromagnetic"}, "notes_on_the_results": {"notes": ["Spin–orbit coupling is added to the collinear state by second variation. In r²SCAN the spin moments within atomic spheres are Rh1 0.90, Rh2 0.66, Rh3 0.49, Pt1 0.32, Pt2 0.26, Cu 0.09 μB. The magnetic atoms are taken to be those of Rh1, Rh2 and Rh3.", "The easiest direction is b. Spins along a cost 0.381 meV per magnetic atom more, and along c, the hardest, 0.603. The barrier between the first two is K = 1.77 MJ/m³, to within about 0.20 from the k-points and how they are summed.", "In meV per magnetic atom, the energy along a less that along b is made of +0.295 from spin–orbit coupling in second variation with smearing, +0.087 from removing the smearing and −0.001 from the dipolar fields between the atoms (without a sample's shape). Half the change in each element's spin–orbit energy is Rh −0.297, Pt +0.639, Cu +0.003. That splits what two elements cause together equally between them, and would add up to the first part if second order were exact.", "Orbital moments are means over a site's atoms, projected on orthogonalised (Löwdin) atomic orbitals, in second variation, and positive where parallel to the atom's spin.", "The dipolar part is summed over the spin density of the run without spin–orbit coupling. It leaves out each atom's field on itself, taking an atom to be all the points that lie nearest to it.", "In its projected form, r²SCAN sees the spin density only along the direction that is being tested, so a tilt of the spins away from that direction has no exchange field.", "The finest k-mesh has 10,125 points. The directions' energies are summed on it by tetrahedra, which have no smearing but converge more slowly with the k-mesh. The density, the spin and orbital moments and the elements' shares have a Gaussian smearing of 0.1 eV. The PAW data and the cutoff, of 627 eV, are the defaults of the DFT code."]}, "run_times": {"this_property": ["r²SCAN single point (12 atoms, 375 k-points, spin-polarised): 46 s on 8 vCPUs (Intel Xeon).", "NumPy and SciPy, dipolar sum over the spin density: 4 s on 8 vCPUs (Intel Xeon).", "r²SCAN single point with force-theorem magnetic anisotropy, continued from the converged state, 2 runs (12 atoms, 375 k-points, spin-polarised): 6.8 min (3,000-point k-mesh for the non-self-consistent bands) and 16 min (10,125-point k-mesh for the non-self-consistent bands) on 8 vCPUs (Intel Xeon).", "Together these used 3.2 vCPU-hours."]}}